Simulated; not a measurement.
{"formula": "NaNbO3", "space_group": "Pbcm", "property": "relaxed structure and ground state", "method": {"name": "optB88-vdW", "program": "VASP 6.6.1", "in_general": "The crystal is relaxed with density functional theory in VASP, a plane-wave PAW code, using optB88-vdW, a nonlocal van der Waals functional, with spin. DFT starts from a learned potential's guess (PET-MAD or PET-OMat) where that lies near the starting structure, and from the starting structure too where the guess goes far. A few collinear magnetic orders are tried wherever a moment survives, and the relaxation keeps the starting symmetry unless such an order lowers it. All this is at 0 K, for perfectly ordered crystals, without zero-point energy, spin–orbit coupling or a Hubbard U. VASP gives the energies, forces and stresses, and our own optimiser moves the atoms and the cell, with the stress corrected for the finite cutoff."}, "structure": {"cell": {"a": 5.519, "b": 5.593, "c": 15.534}, "sites": [["Na", "4c", 0.2572, 0.25, 0], ["Na", "4d", 0.2591, 0.2061, 0.25], ["Nb", "8e", 0.2442, 0.7263, 0.1252], ["O", "4c", 0.6812, 0.25, 0], ["O", "4d", 0.1792, 0.7749, 0.25], ["O", "8e", 0.042, 0.0452, 0.1075], ["O", "8e", 0.4576, 0.0349, 0.6433]], "relaxed_in": "optB88-vdW", "starting_structure": "a measured one from the Crystallography Open Database", "before_relaxation": {"space_group": "Pbcm", "cell": {"a": 5.501, "b": 5.562, "c": 15.537}, "sites": [["Na", "4c", 0.229, 0.25, 0], ["Na", "4d", 0.229, 0.217, 0.25], ["Nb", "8e", 0.2531, 0.7344, 0.1251], ["O", "4c", 0.678, 0.25, 0], ["O", "4d", 0.213, 0.778, 0.25], ["O", "8e", 0.035, 0.022, 0.113], ["O", "8e", 0.477, 0.051, 0.651]]}}, "values": {"volume_Å3_per_atom": 11.99, "density_g_per_cm3": 4.54, "formation_energy_eV_per_atom": -2.769, "band_gap_eV": 2.44, "least_direct_gap_eV": 2.44, "magnetic_order": "none"}, "measured": ["Measured at an unlisted temperature: a = 5.501 Å, b = 5.562 Å and c = 15.537 Å (Mishchuk et al., Inorganic Materials, 2004; COD 9014348). The relaxed volume is 0.9% larger. In the measured cell, the relaxed fractional coordinates put every atom within 0.19 Å of its measured place."], "notes_on_the_results": {"notes": ["Relaxed NaNbO₃: space group Pbcm, 40 atoms in the primitive cell, 11.99 Å³ per atom, 4.54 g/cm³", "Neighbours: Na1 has 9 O (3 at 2.34 to 2.35 and 6 at 2.76 to 2.87 Å) [3 more O at 3.16 to 3.18 Å]. Na2 has 8 O at 2.45 to 2.67 Å [2 more O at 3.12 to 3.21 Å]. Nb has 6 O at 1.90 to 2.14 Å [NbO₆ octahedron, uneven bonds, angles 84 to 97°]. O1 and O3 have 2 Nb at 1.90 to 2.12 Å (150 to 156° apart) and 3 Na (1 at 2.34 to 2.35 and 2 at 2.67 to 2.87 Å). O2 has 2 Nb at 1.99 Å (154° apart) and 2 Na at 2.45 Å. O4 has 2 Nb at 1.90 and 2.14 Å (160° apart) and 3 Na (1 at 2.46, 1 at 2.65 and 1 at 2.76 Å). The shortest Na–Nb distance is 3.30 Å, Na–Na 3.86 Å and Nb–Nb 3.88 Å.", "DFT ends in this structure both from the starting structure and from a learned potential's guess.", "Formation energy: −2.769 eV per atom, from bcc Na (space group Im-3m), bcc Nb (space group Im-3m) and O₂ molecules.", "Magnetism: no moments survive from a start with parallel spins.", "Band gap (optB88-vdW): 2.44 eV, direct, at Γ. The valence bands are as high at the zone-boundary point k = (0.5, 0.5, 0), to within 0.01 eV. Here k is in the reciprocal axes of the conventional cell."]}, "run_times": {"this_calculation": ["The learned potential PET-MAD, first guess at the structure, which DFT may not use (40 atoms): 10 s on 4 vCPUs (AMD EPYC).", "VASP, optB88-vdW single point, 3 runs (40 atoms): from 3.7 min to 12 min (both of those: 12 k-points, spin-polarised, light settings) on 32 vCPUs (AMD EPYC), summing to 23 min.", "The learned potential PET-OMat, finite-difference Hessian to precondition DFT's relaxation, 2 runs (40 atoms): 14 to 18 s each on 4 vCPUs (AMD EPYC).", "VASP, optB88-vdW relaxation, 2 runs (40 atoms): 10 min (12 k-points, 5 steps) and 12 min (9 k-points, 9 steps) on 32 vCPUs.", "VASP, optB88-vdW single point with band energies (40 atoms, 18 k-points, bands at 85 k-points): 12 min on 32 vCPUs (Intel Xeon).", "Together these used 30 vCPU-hours."]}}